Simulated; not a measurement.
{"formula": "CsGdHgSe3", "space_group": "Cmcm", "property": "the band gap in LAK, TASK, mTASK or HLE17, semilocal stand-ins for a hybrid", "method": {"name": "a meta-GGA made for gaps, starting from the crystal as relaxed in r²SCAN+rVV10", "program": "VASP 6.6.1", "settings": {"functional": "HLE17"}, "run_in": "HLE17", "in_general": "Each meta-GGA is self-consistent on the ground state's structure and magnetic order, without spin–orbit coupling. Against measured gaps, our mean signed errors for s–p semiconductors and for insulators over 4.5 eV were: TASK +0.1 and −0.5 eV, mTASK +0.4 and +0.5, LAK −0.2 and −2.4, HLE17 −0.3 and −1.7, and r²SCAN −0.6 and −2.5. All were low for oxides with empty d shells, and TASK averaged −0.7 in oxides and fluorides. VASP gives the levels, and our own scripts find the band edges. Any check in GPAW calls Libxc through a wrapper of our own for LAK and HLE17, and makes some of its PAW files afresh.", "caveats": ["In an insulator, potentials of this kind put the f levels of Gd too near the Fermi level. So a real gap that involves them usually comes out too small, and is often missing where the shell holds electrons.", "HLE17's authors scaled its exchange and correlation empirically, partly to match semiconductors' measured band gaps, and this crystal may have been among those used."]}, "notes": ["In an insulator, potentials of this kind put the f levels of Gd too near the Fermi level. So a real gap that involves them usually comes out too small, and is often missing where the shell holds electrons."], "structure": {"cell": {"a": 4.27, "b": 15.812, "c": 11.096}, "sites": [["Cs", "4c", 0, 0.2564, 0.25], ["Gd", "4a", 0, 0, 0], ["Hg", "4c", 0, 0.5479, 0.25], ["Se", "4c", 0, 0.9395, 0.25], ["Se", "8f", 0, 0.3768, 0.5421]], "relaxed_in": "r²SCAN+rVV10", "starting_structure": "a measured one from the Crystallography Open Database"}, "values": {"band_gap_in_HLE17_in_eV": 0.8, "excess_of_the_least_direct_gap_over_the_band_gap_in_HLE17_in_eV": 0}, "notes_on_the_results": {"notes": ["Band gap in HLE17, by VASP, on the structure and in the magnetic order that r²SCAN+rVV10 gave: 0.80 eV, direct. That is in the zone of the magnetic cell, which is twice as large as the crystal's primitive cell and folds its bands.", "Band gap in r²SCAN+rVV10 itself, by our DFT code in the ground state: 1.85 eV, direct.", "Moments within atomic spheres in HLE17: Gd 6.79 μB (r²SCAN+rVV10 has 6.99)."]}, "run_times": {"this_calculation": ["VASP, HLE17 ground state and band-edge search, including its r²SCAN start (24 atoms, 12 k-points, spin-polarised): 2.1 h on 16 vCPUs (Intel Xeon)."]}}